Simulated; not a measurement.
{"formula": "SiAsTe3", "space_group": "R-3", "property": "point defect", "of": {"defect": "As vacancy"}, "method": {"name": "HSE06 supercell at one k-point, with the atoms held where r²SCAN+rVV10 left them after a search in PBEsol, and corrected for its size", "program": "VASP 6.6.1, with our DFT code for the band gap and the permittivities, and pydefect 0.10.1 for the correction", "known_error": "This sort of defect wasn't checked systematically, but donors' levels deeper than 0.1 eV were 0.3 eV from measured ones on average, and anion vacancies' 0.5 eV."}, "notes": ["Charges from +3 to −3 were calculated, in a supercell of 50 atoms whose images lie 10.7 Å apart. There, at one mean-value k-point, away from Γ, VASP relaxed 14 defect structures with PBEsol, and then, with r²SCAN+rVV10, the best at each charge that the defect held. A relaxation stops, often at its first step in the second functional, once it is predicted to gain under 4 meV more in the first or 8 meV in the second, and that gain is counted. One that runs out of steps may have up to 50 meV left. The size correction (after Kumagai and Oba) uses a static permittivity of 12 to 66 by axis.", "A shallow level's depth isn't the hybrid's own, since the model takes its mass and permittivity from the study in r²SCAN.", "The remaining notes are on the crystal's structure and ground state.", "Without spin–orbit coupling, a narrow gap in r²SCAN+rVV10 of a compound of Sb, Te, Hg or Tl can be too wide as well as too narrow.", "With spin–orbit coupling a gap in r²SCAN+rVV10 is usually too narrow, so it needn't be nearer the real one than the gap without."], "caution": "Some of these results are doubtful; see the notes after them.", "values": {"host_band_gap_eV": 1.03, "stable_charges": [0, -1, -2, -3], "transition_levels": [{"charges": "0/-1", "above_valence_band_eV": 0.0, "below_conduction_band_eV": 1.03, "kind": "shallow acceptor"}, {"charges": "-1/-2", "above_valence_band_eV": 0.02, "below_conduction_band_eV": 1.01, "kind": "shallow acceptor"}, {"charges": "-2/-3", "above_valence_band_eV": 0.04, "below_conduction_band_eV": 0.98, "kind": "shallow acceptor"}]}, "structure": {"cell": {"a": 6.964, "c": 21.235}, "sites": [["Si", "6c", 0, 0, 0.0537], ["As", "6c", 0, 0, 0.3317], ["Te", "18f", 0.0026, 0.3488, 0.9127]], "relaxed_in": "r²SCAN+rVV10", "starting_structure": "a guess, made by putting other elements into another crystal's structure, and relaxing or resizing it with learned potentials"}, "ground_state": {"method": "r²SCAN+rVV10", "program": "our DFT code", "energy_above_hull_meV_per_atom": 2, "magnetic_order": "none"}, "notes_on_the_results": {"notes": ["From another starting structure this defect rearranged the whole cell, so a lower form exists, its energies are upper limits, and its levels may be wrong.", "VASP then ran HSE06 on two of the defect's structures and on the perfect cell, with the atoms held. Those are the states that were stable in r²SCAN or might become so, and the hybrid hasn't tested any other charge. The valence-band top is the perfect cell's highest level, moved by r²SCAN's step from its k-point to the true top, and the gap of 1.0 eV is HSE06's by our DFT code. These values leave out spin–orbit coupling, which narrows the ground state's gap by 0.11 eV.", "As the Fermi level rises through the gap, the defect's charge goes from 0 to −1, then −2, then −3. (0/−1) is shallow: no deeper state of its hole was found, and a hydrogen-like model with a calculated band mass of 0.49 free-electron masses binds it by under 0.01 eV. (−1/−2) is shallow: no deeper state of its hole was found, and a hydrogen-like model with a calculated band mass of 0.49 free-electron masses binds it by roughly 0.019 eV. (−2/−3) is shallow: no deeper state of its hole was found, and a hydrogen-like model with a calculated band mass of 0.49 free-electron masses binds it by roughly 0.044 eV. No positive state was found to be stable in the gap.", "Counting from the valence-band top, the study from r²SCAN+rVV10's energies, in the same gap, has (0/−1) shallow, under 0.01 eV from the valence-band top by a hydrogen-like model; (−1/−2) shallow, about 0.019 eV from the valence-band top by a hydrogen-like model; (−2/−3) shallow, about 0.044 eV from the valence-band top by a hydrogen-like model.", "At a charge of −3, its 6 nearest Te (at first 2.90 to 2.97 Å away) move by under 0.05 Å on average.", "In HSE06 some of the charge is in a band at a charge of −2, so that state is left out.", "These further numbers aren't settled. A state at a charge of −2 isn't counted, since some of the charge is in a band. If it is counted, then by HSE06's own states, at −2 and −3, (−2/−3) lies 0.10 eV inside the valence band. The energy of so spread a hole depends on the cell. At its one k-point, the perfect crystal's highest filled level lies 0.32 eV below the valence-band top, and the hole gains up to 0.09 eV by exchange with itself.", "The remark that a lower form exists rests on a run at a charge of −5, beyond the charges that were calculated here. So a further charge may be stable, but that doesn't show a lower form at any of these."]}, "run_times": {"this_property": ["Our DFT code, r²SCAN single point, 2 runs (10 atoms): 8 s (50 k-points) and 16 s (162 k-points) on 4 vCPUs (AMD EPYC).", "Our DFT code, r²SCAN single point with band energies, 2 runs (10 atoms, 98 k-points): 9 s (bands at 89 k-points) and 10 s (bands at 67 k-points) on 16 vCPUs (AMD EPYC).", "Our DFT code, r²SCAN single point with band energies, 3 runs (10 atoms): from 6 s (81 k-points, bands at 4 k-points) to 18 s (98 k-points, bands at 45 k-points) on 4 vCPUs (AMD EPYC), summing to 37 s.", "Our DFT code, HSE06 single point with band energies (10 atoms, 4×4×4 k-mesh, bands at 2 k-points): 3.4 min on 16 vCPUs (Intel Xeon).", "Our DFT code, r²SCAN DFPT Γ-point phonons, permittivity and Born charges with their ground state (10 atoms, 98 k-points, further k-points of its own for the field's response): 1.9 min on 16 vCPUs (AMD EPYC).", "pydefect, finite-size charge corrections, 17 runs: 2 to 3 s each on 4 vCPUs, summing to 40 s.", "Its runs, timed or not, include those on the perfect crystal, and the semilocal search for the defect's structures."]}}